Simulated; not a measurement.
{"series": "Capture at the (-2/-3) level of O_i in monoclinic HfO₂, alone and with a neighbouring defect", "what_changes": "the neighbour", "about": "These values are gathered from the members' own records, and the series may have further members that aren't given here. A pair of members is compared in the methods that have both. The methods disagree on it if two put it in opposite orders, each by more than any stated margin, and it's otherwise too close to tell if one is within that margin. Signs are counted likewise. A percentage is null where the mean size is within the margin. Agreement between methods doesn't show that they're right.", "quantities": [{"quantity": "the level above the valence band, in eV", "methods_and_checks": ["DFT, in supercells of 120 to 224 sites, with the screened hybrid HSE06, r²SCAN with 1/ε∞ of exact exchange (DD-r²SCAN), the middle-range hybrid HISS and plain r²SCAN. Each has its own band edges and its own curves, along the line between the two charges' minima. A small v is a vacancy. HSE06's levels passed their lab check, missing 55 measured ones, mostly in Si, Ge and GaN, by 0.13 eV on average (10% of the gap), while HISS's and r²SCAN's failed it. HSE06's differences within a host missed by 0.14 eV, nearly their own mean size, its only three in oxides were about 0.4 eV too shallow, and no gate oxide or silicon nitride was checked."], "members": [{"member": "Si_Hf–O_i", "note": "-3 is never the stable charge. Its own record has further notes. It's outside the gap in r²SCAN.", "HSE06": 5.44, "DD-r²SCAN": 5.87, "HISS": 6.12, "r²SCAN": 4.61}, {"member": "Ti_Hf–O_i", "note": "Its own record has further notes.", "HSE06": 4.09, "DD-r²SCAN": 4.4, "HISS": 4.29, "r²SCAN": 3.61}], "agreement": {"margin": 0.03, "all methods": {"on_each_member's_sign": {"agree": 2, "disagree": 0}, "on_each_pair's_order": {"agree": 1, "disagree": 0}}, "DD-r²SCAN against HSE06": {"on_each_member's_sign": {"agree": 2, "disagree": 0}, "on_each_pair's_order": {"agree": 1, "disagree": 0}, "mean_difference": 0.37, "mean_absolute_difference_as_percent_of_the_mean_size": 7.8, "mean_absolute_difference_in_changes_between_members_as_percent_of_their_mean_size": 8.9}, "HISS against HSE06": {"on_each_member's_sign": {"agree": 2, "disagree": 0}, "on_each_pair's_order": {"agree": 1, "disagree": 0}, "mean_difference": 0.44, "mean_absolute_difference_as_percent_of_the_mean_size": 9.2, "mean_absolute_difference_in_changes_between_members_as_percent_of_their_mean_size": 35.6}, "r²SCAN against HSE06": {"on_each_member's_sign": {"agree": 2, "disagree": 0}, "on_each_pair's_order": {"agree": 1, "disagree": 0}, "mean_difference": -0.655, "mean_absolute_difference_as_percent_of_the_mean_size": 13.7, "mean_absolute_difference_in_changes_between_members_as_percent_of_their_mean_size": 25.9}}}, {"quantity": "the mean of the two charges' relaxation energies, in eV", "methods_and_checks": ["DFT, in supercells of 120 to 224 sites, with the screened hybrid HSE06, r²SCAN with 1/ε∞ of exact exchange (DD-r²SCAN), the middle-range hybrid HISS and plain r²SCAN. Each has its own band edges and its own curves, along the line between the two charges' minima. A small v is a vacancy. These missed their lab check: 20 in HSE06, mostly in GaN, were too large by 0.17 eV on average (53% of their mean), as an offset and not a factor, though changes within a host were good to 28%."], "members": [{"member": "Si_Hf–O_i", "note": "-3 is never the stable charge. Its own record has further notes. HSE06's, DD-r²SCAN's, HISS's and r²SCAN's rest on an extended curve."}, {"member": "Ti_Hf–O_i", "note": "Its own record has further notes.", "HSE06": 1.1, "DD-r²SCAN": 1.14, "HISS": 1.21, "r²SCAN": 0.96}]}, {"quantity": "the classical barrier to capturing an electron, in eV, where the level is in the gap and the curves give one under 2.5", "methods_and_checks": ["DFT, in supercells of 120 to 224 sites, with the screened hybrid HSE06, r²SCAN with 1/ε∞ of exact exchange (DD-r²SCAN), the middle-range hybrid HISS and plain r²SCAN. Each has its own band edges and its own curves, along the line between the two charges' minima. A small v is a vacancy. These missed their lab check: half of 16 in HSE06 were 0.12 to 2.3 eV where the measured activation energy is under 0.09, so a high one doesn't show that the real capture is slow."], "members": [{"member": "Si_Hf–O_i", "note": "-3 is never the stable charge. Its own record has further notes. HSE06's, DD-r²SCAN's and HISS's rest on an extended curve."}, {"member": "Ti_Hf–O_i", "note": "Its own record has further notes.", "HSE06": 0.06, "r²SCAN": 0.0}]}]}